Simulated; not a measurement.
{"formula": "LaBiO2S", "space_group": "P3m1", "property": "elastic stiffness", "method": {"name": "r²SCAN, from the stresses under strains of about 1% with the atoms relaxed, at 0 K", "program": "dft", "known_error": "In our tests of r²SCAN on semiconductors and insulators without moments, the bulk modulus was typically 6% from the measured one (167 crystals), and the shear modulus 4%, mostly too high (57)."}, "notes": ["The constants are the independent ones, in Voigt's notation, with x along a and y in the plane of a and b.", "The first three moduli are a polycrystal's, as Hill's means of Reuss's and Voigt's bounds, and they give the sound speeds and the Debye temperature. The hydrostatic bulk modulus is a single crystal's, in the limit of zero pressure. The minimum conductivity is Cahill's estimate of what vibrations alone would carry in the same solid fully disordered, at high temperature, and isn't the crystal's.", "An elastically stable crystal can still have unstable vibrations.", "The values leave out spin–orbit coupling.", "The remaining notes are on the crystal's structure and ground state.", "Without spin–orbit coupling, the gap in r²SCAN of a compound of Pb, Bi or Po can be far wider than the real one, as it is in PbTe and Bi₂Te₃.", "With spin–orbit coupling a gap in r²SCAN is usually too narrow, so it needn't be nearer the real one than the gap without."], "values": {"bulk_modulus_GPa": 104, "shear_modulus_GPa": 43.4, "young_modulus_GPa": 114, "poisson_ratio": 0.32, "elastically_stable": true, "elastic_constants_GPa": {"C11": 155, "C12": 76.5, "C13": 77.0, "C33": 162, "C44": 50.0, "C14": -4.7}, "density_g_per_cm3": 7.12, "hydrostatic_bulk_modulus_GPa": 104, "bulk_modulus_bounds_GPa": [104, 104], "shear_modulus_bounds_GPa": [43.0, 43.9], "universal_anisotropy_index": 0.11, "bulk_over_shear_modulus": 2.39, "young_moduli_along_x_y_z_GPa": [104, 104, 111], "linear_compressibilities_along_x_y_z_per_TPa": [3.32, 3.32, 3.01], "longitudinal_sound_speed_km_per_s": 4.76, "transverse_sound_speed_km_per_s": 2.47, "mean_sound_speed_km_per_s": 2.76, "debye_temperature_K": 307, "minimum_lattice_thermal_conductivity_W_per_m_K": 0.75}, "structure": {"cell": {"a": 4.018, "c": 6.871}, "sites": [["La", "1a", 0, 0, 0], ["Bi", "1b", "1/3", "2/3", 0.4392], ["O", "1a", 0, 0, 0.3504], ["O", "1b", "1/3", "2/3", 0.1002], ["S", "1c", "2/3", "1/3", 0.7193]], "relaxed_in": "r²SCAN", "starting_structure": "a calculated one from the Open Quantum Materials Database"}, "ground_state": {"method": "r²SCAN", "program": "dft", "energy_above_hull_meV_per_atom": 55, "magnetic_order": "none"}, "run_times": {"this_property": ["r²SCAN relaxation in a fixed cell for the elastic constants, 5 runs (5 atoms, 243 k-points): from 17 s (2 steps) to 44 s (5 steps) on 4 vCPUs (Intel Xeon), summing to 3.0 min."]}}